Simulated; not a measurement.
{"formula": "Ba2PdSi3", "space_group": "Fmmm", "property": "plasma frequency and Fermi velocity", "method": {"name": "r²SCAN", "program": "The DFT code and BoltzTraP2 26.3.1", "known_error": "In our tests on 28 metals, its plasma frequencies missed the measured ones by 13% in the median and were mostly too high, most of all in the magnets Fe and FeSn, at 1.7 and 2.6 times the measured."}, "notes": ["BoltzTraP2 interpolated the bands from 2178 irreducible k-points. The sums over the Fermi surface are at 300 K, without spin–orbit coupling. The plasma frequency is Drude's, unscreened. All electrons are taken to have one mean free path λ, which isn't calculated. Correlations that make electrons heavier are left out."], "structure": {"cell": {"a": 8.462, "b": 9.975, "c": 14.617}, "sites": [["Ba", "8f", 0.25, 0.25, 0.25], ["Ba", "8h", 0, 0.2465, 0], ["Pd", "8i", 0, 0, 0.1669], ["Si", "8i", 0, 0, 0.3352], ["Si", "16n", 0.2466, 0, 0.4176]], "relaxed_in": "r²SCAN", "starting_structure": "a calculated one from the Open Quantum Materials Database"}, "values": {"plasma_frequency_eV": 2.66, "rms_fermi_velocity_1e5_m_per_s": 3.4, "resistivity_times_mean_free_path_1e-16_ohm_m2": 28.8, "lowest_plasma_frequency_eV": 1.48, "highest_plasma_frequency_eV": 3.18, "resistivity_times_mean_free_path_along_best_axis_1e-16_ohm_m2": 20.2, "resistivity_times_mean_free_path_along_worst_axis_1e-16_ohm_m2": 63.1}, "ground_state": {"method": "r²SCAN", "program": "dft", "energy_above_hull_meV_per_atom": 0, "magnetic_order": "none"}, "notes_on_the_results": {"notes": ["The plasma frequency is 3.18 eV along a, 3.00 along c and 1.48 along b, with a root mean square of 2.66. On their own k-mesh, these sums have 0.60 states per eV and atom at the Fermi level.", "The resistivity times λ is 20.2 × 10⁻¹⁶ Ω m² along a, 25.8 along c and 63.1 along b, with a harmonic mean of 28.8."]}, "run_times": {"this_property": ["r²SCAN single point with band energies, 10 runs (12 atoms, 144 k-points): from 8 s (bands at 48 k-points) to 40 s (bands at 832 k-points) on 16 vCPUs (AMD EPYC), summing to 4.2 min.", "BoltzTraP2, band interpolation and Boltzmann transport, 5 runs (12 atoms, 6 bands): from 4 s (48 irreducible k-points) to 25 s (2,178 irreducible k-points) on 4 vCPUs (Intel Xeon), summing to 44 s.", "Together these used 70 vCPU-minutes."]}}